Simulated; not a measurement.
{"property": "formation energy and charge levels of a defect in a 2D semiconductor or insulator", "host": "monolayer SnS₂ (1T)", "formula": "SnS2", "defect": "an interstitial of B inside the layer", "symbol": "B_i", "series": ["Interstitials in monolayer SnS₂, with what is put in changing", "Monolayers with B as an interstitial, with the host changing"], "method": "Plane-wave PAW DFT in our DFT code, on a free-standing monolayer that repeats only in its plane, with no symmetry and no vibrations. r²SCAN+rVV10 made 86 rough relaxations in a cell of 36 sites at one k-point, from different sites, remade bonds, random moves and net spins, and from the lowest neutral shapes among 120 relaxations in the learned potential PET-MAD and in another. r²SCAN+rVV10 relaxed the lowest few at each charge in the main cell of 108 sites at Γ, and HSE06, which has no dispersion here, relaxed the lowest few of those, and each charge's shape at the next. r²SCAN+rVV10 also tried HSE06's lowest. rev-vdW-DF2 relaxed only r²SCAN+rVV10's lowest, or failing that HSE06's. Each of these three functionals has its own lattice, which is held. Forces were brought under 0.025 eV/Å. The charges from −2 to +2 were tried. The screened hybrid is a single point on HSE06's structure. It is r²SCAN with a share of exact exchange that follows the sheet's calculated screening, from 13% at short range to 100% at long range. Spin–orbit coupling is only in the values that name it, which are single points with any moment along the normal. Each listed charge's lowest state in the main cell was tested by our DFT code's search for lower electronic states. A charged cell is corrected to a lone defect by our own form of the dielectric-slab correction (after Komsa and others, Phys. Rev. X 4, 031044), with r²SCAN+rVV10's static polarisabilities and the far atoms' potentials.", "lab_check_and_known_error": "This kind missed its lab check for levels, sites and ionisation energies, and passed it for the type of doping. The levels were measured by tunnelling in Mo and W dichalcogenides on substrates, while these sheets are free, and are themselves uncertain by 0.1 to 0.35 eV. With spin–orbit shifts added, HSE06's one-electron levels missed 21 measured depths by 0.30 eV on average (14% of the gap, against a mark of 10%), mostly by being shallower, and ordered 87% of clearly different pairs rightly. Its charge transition levels missed 12 by 0.29 eV (15%), the screened hybrid's by 0.27 (14%), and both ordered only 55% rightly. HSE06 had the measured type of doping in 24 of 26 cases, and the site, shape or spin in 10 of 14, some of them measured on thicker crystals, and two hosts' ionisation energies missed by 3% on average. Before doubtful measurements were set aside those were 25 of 29, 10 of 15 and, for three hosts, 6%. No formation energy was checked against a measurement. In r²SCAN+rVV10, and mostly in Mo and W dichalcogenides, a cell about twice as large moved formation energies and levels by 0.02 eV on average (under 1% of the mean energy or gap), though a shallow carrier's can move by 0.2. In that functional VASP repeated 49 formation energies to 0.02 eV on average (0.7% of their mean size), and 99 levels to under 0.01 eV (0.3% of the gap). In 59 cases from across this kind, a search with three times the starts found an HSE06 state that was over 0.1 eV lower (4% of a typical gap) at 10 of 195 charges, by up to 0.85 eV, though at none in a Mo or W dichalcogenide.", "definitions": "A defect counts as named while its guests stay near their sites and no other atom leaves its own by most of a bond. Other defects of the same atoms, such as swaps, weren't searched in full. Charge transition levels are thermodynamic, between the lowest shapes and spins found at each charge, and include the weakly screened energy of charging a sheet in vacuum. Of the band gaps, only the screened hybrid's and G₀W₀'s have that energy too, so a level just beyond another method's edge (a negative depth) can be inside a free sheet's gap. The screened hybrid's depths can be a few tenths of an eV too large, as its gap is mostly wider than G₀W₀'s and lacks spin–orbit coupling. A substrate or a dielectric would narrow the gap, and make donors and acceptors shallower. A carrier spreads over the cell if its mean weight on the outer half of the atoms is over 60% of that on all. A charge that is only such a carrier isn't counted, and a method that doesn't hold a charge has no value for its levels. A defect that is positive at mid-gap acts as a donor, and one that is negative as an acceptor, while a neutral one may still be a deep trap. There two charges are given where a level lies within 0.1 eV, and a neutral defect's spread carrier counts as given up. The screening length is 2π times the in-plane polarisability. One-electron levels are Kohn–Sham eigenvalues above that method's valence band, aligned by the far atoms with no charge correction. They're among the ten bands on either side of the last filled one, less those that spread over the cell. Without spin or spin–orbit coupling each holds two electrons. HSE06's solid reservoirs have r²SCAN+rVV10's cells, which are scaled to its own minimum unless they hold layers, chains or molecules. In a limit that is rich in one of the host's elements, the monolayer sets the other's, and no further compound is considered. A method in which the monolayer is unstable against its elements has no such limits. Heights count from the bent sheet, and nearest atoms are in Å from the defect's middle, with z along the normal. Moments are Hirshfeld's. A small v is a vacancy.", "notes": ["At the charge -2, r²SCAN+rVV10 didn't hold a further electron at the defect.", "The charge +3 wasn't tried, and may be stable too.", "In HSE06 and the screened hybrid the charge +2 is stable over less than 0.15 eV, which is within the method's error."], "host_values": {"lattice_constants_Å": {"HSE06": [3.66], "r²SCAN+rVV10": [3.655], "rev-vdW-DF2": [3.683]}, "bonds_in_HSE06_Å": {"Sn–S": [2.56]}, "band_gap_eV": {"HSE06": 2.52, "screened hybrid": 3.58, "r²SCAN+rVV10": 1.95, "rev-vdW-DF2": 1.48, "r²SCAN+rVV10 with spin–orbit coupling": 1.96, "G₀W₀ from r²SCAN, on HSE06's structure": 3.38}, "valence_band_from_the_vacuum_eV": {"HSE06": -7.44, "screened hybrid": -8.03, "r²SCAN+rVV10": -7.11, "rev-vdW-DF2": -6.95, "r²SCAN+rVV10 with spin–orbit coupling": -7.11}, "static_screening_length_in_r²SCAN+rVV10_Å": 46.2, "carriers_trapped_by_the_perfect_sheet": {"about": "In the same cells and methods, the sheet with no defect was searched for a pair of holes or of electrons that traps itself, from joined atoms and broken bonds, and in HSE06 for a single carrier, from a few distortions. A positive depth means that they are lower trapped than in the band, and a negative one that the state is metastable. No barrier to trapping was calculated, and none of this was checked against a measurement.", "states": [{"carriers": "two holes", "structure_in_HSE06": "Of the host's atoms, these have drawn together: S–S from 3.66 to 2.11 Å. Of the host's atoms, these have drawn apart: S–Sn from 2.56 to 3.73 Å and S–Sn from 2.56 to 3.74 Å. The sheet bends by 0.2 Å across the cell.", "transition": "(+2/0)", "above_the_valence_band_eV": {"HSE06": 0.08, "screened hybrid": 0.51, "r²SCAN+rVV10": -0.37}}]}, "formation_energy_eV_per_formula_unit": {"HSE06": -1.36, "r²SCAN+rVV10": -1.38, "rev-vdW-DF2": -1.11}}, "formation_energy_when_neutral_eV": {"caution": "Some of these results are doubtful; see the notes after them.", "from α-B": {"HSE06": 1.25, "r²SCAN+rVV10": 1.13, "rev-vdW-DF2": 0.62}, "notes_on_the_results": {"caution": ["The defect overlaps its images, so this value depends on the cell's size. In r²SCAN+rVV10 it moves by +0.16 eV from Γ to the zone's boundary. In r²SCAN+rVV10 and rev-vdW-DF2 a carrier spreads over the cell, unlike in HSE06."]}}, "energy_released_as_the_free_neutral_atom_joins_the_sheet_eV": {"HSE06": 4.96, "r²SCAN+rVV10": 5.16, "rev-vdW-DF2": 5.57}, "charge_with_the_Fermi_level_at_mid_gap": {"HSE06": "+1", "screened hybrid": "+1", "r²SCAN+rVV10": "+1", "rev-vdW-DF2": "+1"}, "charges_stable_within_the_gap": {"HSE06": [2, 1, 0], "screened hybrid": [2, 1, 0, -1]}, "charge_transition_levels": [{"transition": "(+2/+1)", "from_the_vacuum_eV": {"HSE06": -7.31, "screened hybrid": -7.36, "r²SCAN+rVV10": -7.32, "rev-vdW-DF2": -7.36, "r²SCAN+rVV10 with spin–orbit coupling": -7.32}, "above_the_valence_band_eV": {"HSE06": 0.13, "screened hybrid": 0.67, "r²SCAN+rVV10": -0.2, "rev-vdW-DF2": -0.42, "r²SCAN+rVV10 with spin–orbit coupling": -0.21}, "below_the_conduction_band_eV": {"HSE06": 2.39, "screened hybrid": 2.92, "r²SCAN+rVV10": 2.16, "rev-vdW-DF2": 1.9, "r²SCAN+rVV10 with spin–orbit coupling": 2.16}, "notes_on_the_results": {"caution": ["In HSE06 and the screened hybrid the perfect sheet's own level for trapped holes is deeper than this one or within 0.2 eV of it, so in this step the defect holds them little better, if at all."]}}, {"transition": "(+1/0)", "caution": "Some of these results are doubtful; see the notes after them.", "from_the_vacuum_eV": {"HSE06": -5.41, "screened hybrid": -5.41, "r²SCAN+rVV10": -5.61, "rev-vdW-DF2": -5.89, "r²SCAN+rVV10 with spin–orbit coupling": -5.6}, "above_the_valence_band_eV": {"HSE06": 2.03, "screened hybrid": 2.62, "r²SCAN+rVV10": 1.51, "rev-vdW-DF2": 1.06, "r²SCAN+rVV10 with spin–orbit coupling": 1.51}, "below_the_conduction_band_eV": {"HSE06": 0.49, "screened hybrid": 0.97, "r²SCAN+rVV10": 0.45, "rev-vdW-DF2": 0.43, "r²SCAN+rVV10 with spin–orbit coupling": 0.45}, "notes_on_the_results": {"caution": ["The defect overlaps its images, so this value depends on the cell's size. In r²SCAN+rVV10 it moves by +0.15 eV from Γ to the zone's boundary. In r²SCAN+rVV10, rev-vdW-DF2 and r²SCAN+rVV10 with spin–orbit coupling a carrier spreads over the cell, unlike in HSE06."]}}, {"transition": "(0/-1)", "caution": "Some of these results are doubtful; see the notes after them.", "from_the_vacuum_eV": {"HSE06": -4.85, "screened hybrid": -4.88}, "above_the_valence_band_eV": {"HSE06": 2.59, "screened hybrid": 3.15}, "below_the_conduction_band_eV": {"HSE06": -0.07, "screened hybrid": 0.44}, "notes_on_the_results": {"caution": ["The defect overlaps its images, so this value depends on the cell's size."]}}], "agreement_of_the_methods": "HSE06, r²SCAN+rVV10 and rev-vdW-DF2 agree on the sign of the formation energy from the elements, and span 0.63 eV, or 50% of the largest. HSE06, screened hybrid, r²SCAN+rVV10 and rev-vdW-DF2 agree on its charge at mid-gap. From the vacuum, the 4 functionals' (+2/+1) levels span 0.05 eV, or 2% of HSE06's gap. From the vacuum, the 4 functionals' (+1/0) levels span 0.48 eV, or 19% of HSE06's gap. From the vacuum, the 2 functionals' (0/-1) levels span 0.03 eV, or 1% of HSE06's gap.", "states": [{"charge": 2, "method": "HSE06", "net_spin_μB": 1, "structure": "One Sn lies 1.18 Å along the normal from a site of Sn, with 1 B at 2.37 Å and 3 S at 2.41 Å. From it, that site's other neighbours are 3 S at 3.23 Å. One B lies 1.18 Å along the normal from a site of Sn, with 3 S at 1.88 Å and 1 Sn at 2.37 Å. Around a taken site of Sn, S–S has closed from 3.66 to 3.21 Å (×3). The sheet bends by 0.2 Å across the cell.", "largest_moments_μB": ["Sn 0.20", "B 0.13", "S 0.11", "S 0.11", "S 0.11"], "Bader_charges_e": ["Sn +1.44", "B +1.29"], "one_electron_levels_in_the_gap_eV": {"HSE06": ["0.59: up, filled, 66% on S, 20% on Sn, 14% on B", "1.57: down, empty, 61% on S, 25% on Sn, 14% on B"], "r²SCAN+rVV10 with spin–orbit coupling": ["0.45: filled", "1.00: empty", "1.77 (×3): empty"]}, "charge_correction_eV": 2.44, "nearest_atoms": ["Sn 0.00 0.00 1.37", "B 0.00 0.00 -1.00", "S 0.00 -1.86 -1.27", "S -1.61 0.93 -1.27", "S 1.61 0.93 -1.28", "S 2.04 -1.17 1.89", "S -2.04 -1.17 1.90", "S 0.00 2.35 1.89", "Sn 1.87 -3.19 0.15", "Sn -1.87 -3.19 0.16", "Sn -3.70 -0.03 0.16", "Sn 3.70 -0.03 0.15", "Sn -1.83 3.22 0.16", "Sn 1.82 3.22 0.15"]}, {"charge": 1, "method": "HSE06", "net_spin_μB": 0, "structure": "One Sn lies 1.20 Å along the normal from a site of Sn, with 1 B at 2.19 Å and 3 S at 2.44 Å. From it, that site's other neighbours are 3 S at 3.27 Å. One B lies 0.99 Å along the normal from a site of Sn, with 3 S at 1.93 Å and 1 Sn at 2.19 Å. The sheet bends by 0.2 Å across the cell.", "Bader_charges_e": ["Sn +1.35", "B +1.03"], "one_electron_levels_in_the_gap_eV": {"HSE06": ["0.62: filled, 65% on S, 19% on Sn, 16% on B"], "r²SCAN+rVV10 with spin–orbit coupling": ["0.55 (×2): filled"]}, "charge_correction_eV": 0.62, "nearest_atoms": ["Sn 0.00 0.00 1.39", "B 0.00 0.00 -0.80", "S 0.00 -1.87 -1.29", "S -1.62 0.93 -1.30", "S 1.62 0.94 -1.30", "S -2.06 -1.19 1.93", "S 2.06 -1.19 1.92", "S 0.00 2.38 1.92", "Sn 3.64 -0.01 0.15", "Sn 1.83 -3.15 0.15", "Sn 1.81 3.16 0.15", "Sn -1.83 -3.15 0.15", "Sn -3.64 -0.01 0.15", "Sn -1.81 3.16 0.15"]}, {"charge": 0, "method": "HSE06", "net_spin_μB": 1, "structure": "One Sn lies 1.20 Å along the normal from a site of Sn, with 1 B at 2.19 Å and 3 S at 2.43 Å. From it, that site's other neighbours are 3 S at 3.25 and 3.28 (×2) Å. One B lies 0.99 Å along the normal from a site of Sn, with 3 S at 1.92 Å and 1 Sn at 2.19 Å. Around a taken site of Sn, S–S has closed from 3.66 to 3.21 Å. The sheet bends by 0.2 Å across the cell.", "largest_moments_μB": ["Sn 0.06", "Sn 0.06"], "Bader_charges_e": ["Sn +1.34", "B +1.04"], "one_electron_levels_in_the_gap_eV": {"HSE06": ["0.65: up, filled, 64% on S, 19% on Sn, 16% on B", "2.23: up, filled, 65% on S, 35% on Sn", "0.67: down, filled, 64% on S, 19% on Sn, 16% on B"], "r²SCAN+rVV10 with spin–orbit coupling": ["0.58 (×2): filled"]}, "nearest_atoms": ["Sn 0.00 -0.01 1.39", "B 0.00 0.01 -0.81", "S -1.60 0.95 -1.31", "S 1.61 0.95 -1.31", "S 0.00 -1.86 -1.29", "S -2.05 -1.20 1.94", "S 2.05 -1.20 1.94", "S 0.00 2.37 1.93", "Sn -1.81 3.15 0.15", "Sn 1.81 3.15 0.15", "Sn 1.84 -3.14 0.15", "Sn -1.84 -3.14 0.16", "Sn -3.65 -0.01 0.14", "Sn 3.65 -0.01 0.14"]}, {"charge": -1, "method": "HSE06", "net_spin_μB": 0, "structure": "One Sn lies 1.18 Å along the normal from a site of Sn, with 1 B at 2.20 Å and 3 S at 2.39 and 2.46 (×2) Å. From it, that site's other neighbours are 3 S at 3.22, 3.31 and 3.34 Å. One B lies 1.02 Å along the normal and 0.09 Å sideways from a site of Sn, with 3 S at 1.89 and 1.94 (×2) Å and 1 Sn at 2.20 Å. Around a taken site of Sn, S–S has closed from 3.66 to 3.12 Å. Of the host's atoms, these have drawn apart: S–Sn from 2.56 to 3.02 Å. The sheet bends by 0.2 Å across the cell.", "Bader_charges_e": ["Sn +1.33", "B +1.06"], "one_electron_levels_in_the_gap_eV": {"HSE06": ["0.18: filled, 92% on S, 7% on Sn", "0.75: filled, 65% on S, 20% on Sn, 16% on B", "1.82: filled, 67% on S, 32% on Sn"]}, "charge_correction_eV": 0.59, "nearest_atoms": ["Sn -0.04 -0.04 1.36", "B 0.04 0.04 -0.84", "S -1.40 1.07 -1.48", "S 1.71 0.93 -1.28", "S 0.00 -1.85 -1.31", "S -1.87 -1.38 2.12", "S 0.00 2.35 1.91", "S 2.06 -1.20 1.88", "Sn -1.84 3.10 0.09", "Sn 1.80 -3.14 0.10", "Sn -1.88 -3.13 0.21", "Sn 1.79 3.13 0.18", "Sn -3.66 -0.03 0.11", "Sn 3.64 -0.03 0.16"], "next_states_found": [{"higher_by_eV": {"HSE06": 0.01}, "net_spin_μB": 0, "structure": "One Sn lies 1.19 Å along the normal from a site of Sn, with 1 B at 2.19 Å and 3 S at 2.42 (×2) and 2.44 Å. From it, that site's other neighbours are 3 S at 3.24 and 3.29 (×2) Å. One B lies 1.00 Å along the normal from a site of Sn, with 3 S at 1.91 (×2) and 1.94 Å and 1 Sn at 2.19 Å. Around a taken site of Sn, S–S has closed from 3.66 to 3.18 Å. The sheet bends by 0.2 Å across the cell."}]}], "lowest_neutral_shapes_of_the_search": [{"method": "r²SCAN+rVV10, roughly, in the small cell", "above_the_lowest_eV": 0.0, "net_spin_μB": 1, "structure": "One Sn lies 1.17 Å along the normal from a site of Sn, with 1 B at 2.20 Å and 3 S at 2.42 and 2.45 (×2) Å. From it, that site's other neighbours are 3 S at 3.26 and 3.30 (×2) Å. One B lies 1.03 Å along the normal and 0.05 Å sideways from a site of Sn, with 3 S at 1.92 (×2) and 1.95 Å and 1 Sn at 2.20 Å. Around a taken site of Sn, S–S has closed from 3.66 to 3.19 Å."}, {"method": "r²SCAN+rVV10, roughly, in the small cell", "above_the_lowest_eV": 0.73, "net_spin_μB": 1, "structure": "One B lies 0.38 Å from the sheet's middle plane, in a hollow, with 3 S at 1.89, 1.91 and 1.95 Å and 1 Sn at 2.16 Å. Of the host's atoms, these have drawn apart: S–Sn from 2.57 to 3.05 Å, S–Sn from 2.57 to 3.28 Å and S–Sn from 2.57 to 3.29 Å."}, {"method": "r²SCAN+rVV10, roughly, in the small cell", "above_the_lowest_eV": 1.73, "net_spin_μB": 1, "structure": "One B lies 0.95 Å from the sheet's middle plane, in line with a site of S on the sheet's far side along the normal, with 4 S at 1.93 (×3) and 1.97 Å."}, {"method": "r²SCAN+rVV10, roughly, in the small cell", "above_the_lowest_eV": 1.9, "net_spin_μB": 1, "structure": "One Sn lies 1.18 Å along the normal and 0.62 Å sideways from a site of Sn, with 4 S at 2.35, 2.37, 2.41 and 2.48 Å. From it, that site's other neighbours are 2 S at 3.44 and 3.78 Å. One B lies 0.58 Å from the sheet's middle plane, in a hollow, with 3 S at 1.86, 1.88 and 1.95 Å and 1 Sn at 2.30 Å. Around a taken site of Sn, S–S has closed from 3.66 to 2.99 Å (×2) and S–S has closed from 3.61 to 3.17 Å. Of the host's atoms, these have drawn apart: S–Sn from 2.57 to 3.06 Å, S–Sn from 2.57 to 3.17 Å, S–Sn from 2.57 to 3.21 Å and S–Sn from 2.57 to 3.49 Å. The sheet bends by 0.4 Å across the cell."}], "run_times": ["r²SCAN+rVV10 single point in our DFT code (36 atoms): 12 s on 4 vCPUs (AMD EPYC).", "r²SCAN+rVV10 rough relaxations of the search, up to eight in turn, in our DFT code, 19 runs (37 atoms): 33 to 797 s each on 4 vCPUs (AMD EPYC 9755).", "relaxations with a learned potential, and not DFT (37 atoms): 14 s on one shared H100.", "relaxations with the learned potential PET-MAD, and not DFT (37 atoms): 98 s on 16 vCPUs (AMD EPYC).", "r²SCAN+rVV10 single point in our DFT code, 5 runs (108 to 109 atoms): 27 to 142 s each on 16 vCPUs (AMD EPYC, AMD EPYC 9755, Intel Xeon 6975P-C).", "r²SCAN+rVV10 relaxation in our DFT code, 12 runs (109 atoms): 107 to 315 s each on 16 vCPUs (AMD EPYC 9755, Intel Xeon 6975P-C).", "HSE06 single point in our DFT code (108 atoms): 14 s on one H100.", "HSE06 relaxation in our DFT code, 10 runs (109 atoms): 13 to 21 s each on one H100.", "HSE06 search for a lower electronic state in our DFT code, 5 runs (109 atoms): 26 to 39 s each on one H100.", "r²SCAN+rVV10 search for a lower electronic state in our DFT code, 3 runs (109 atoms): 165 to 248 s each on 16 vCPUs (AMD EPYC 9755, Intel Xeon 6975P-C).", "screened hybrid single point in our DFT code (108 atoms): 26 s on one H200.", "screened hybrid single point with a search for a lower electronic state in our DFT code, 4 runs (109 atoms): 37 to 82 s each on one H100.", "rev-vdW-DF2 single point in our DFT code (108 atoms): 23 s on 16 vCPUs (AMD EPYC).", "rev-vdW-DF2 relaxation with a search for a lower electronic state in our DFT code, 4 runs (109 atoms): 94 to 293 s each on 16 vCPUs (AMD EPYC 9755, Intel Xeon 6975P-C).", "r²SCAN+rVV10 spin–orbit single point in our DFT code (108 atoms): 13 s on one H200.", "r²SCAN+rVV10 spin–orbit single point with a search for a lower electronic state in our DFT code, 3 runs (109 atoms): 12 to 26 s each on one H100."]}